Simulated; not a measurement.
{"material": "amorphous SiO₂/largely crystalline HfO₂ with an oxide layer of 75% Li and 25% Th", "family": "dipole layers between amorphous silica and largely crystalline hafnia", "design": {"dopant": "Th", "codopant": "Li", "share": 75}, "added_cations_1e14_per_cm2": {"Li": 5.44, "Th": 1.81}, "method": "Learned potentials made this structure. NEP89 quenched the two films, and PET-MAD relaxed them, and then, with every mass set to 25 u, melted the middle of the stack at 5000 K, held it at 3200 K for 4.5 ps, cooled it to 1400 K in 9 ps and then to 100 K, and relaxed it. r²SCAN at 500 eV (PAW, Γ point, dipole correction) then relaxed it for up to 12 steps, towards 0.12 eV/Å. Atoms tagged 0 stayed where the potentials put them, and those tagged 2 moved as one body. The undoped stacks' and crystalline oxides' values were calculated beforehand in the DFT code, with the same PAW files. A threshold shift is the vacuum step of a blank, which is the same stack with a layer of HfO₂, less this stack's.", "check_against_measurements": "This method missed its check: for six elements, differences between mean shifts were 0.32 V off, where 0.25 was allowed and predicting no change gives 0.44. That supports a large change's direction, and not its size. The other quantities are unchecked. No measured shift was compared for Li. No measured shift was compared for Th.", "limits": "There is no silicon channel, gate metal or fixed charge, and the layer was put at the interface by hand. The potentials have no explicit long-range electrostatics. PET-MAD's energies favour large dipoles more than r²SCAN's do, so it probably exaggerates differences between layers. The slab's free faces can set its gap. The melt's height is fixed by an assumed volume for each oxide, which the added thickness mostly repeats.", "note": "This is one small glass. Its step scatters from glass to glass by 0.6 to 1.2 V, depending on the layer, so only the mean of many is a prediction. A state's shares are as the DFT code divides it among the atoms, and another division would give other shares.", "zero_of_the_shifts": "The blank only adds HfO₂ to HfO₂, which should shift nothing, yet its vacuum step lies 0.26 ± 0.05 V from that of the stack with no layer, for an unknown cause. So the zero of these shifts is unsure by about that much, and those from the blank were mostly more negative than the measured ones.", "threshold_shift_of_all_cells_V": {"mean": -0.895, "standard_error": 0.072, "cells": 128, "mean_from_the_stack_with_no_layer": -0.631}, "r2SCAN": {"vacuum_step_hafnia_less_silica_eV": -1.163, "slab_gap_eV": 4.337, "highest_filled_state_shares": {"O": 0.94, "Si": 0.0, "Hf": 0.05, "Li": 0.0, "Th": 0.0}, "lowest_empty_state_shares": {"O": 0.4, "Si": 0.0, "Hf": 0.6, "Li": 0.0, "Th": 0.0}, "threshold_shift_V": -0.207, "largest_force_left_eV_per_angstrom": 0.073, "dopants": {"Li": {"effective_coordination_number": 2.4, "oxygen_bond_angstrom": 1.905, "share_of_its_oxygens_on_Si": 0.91, "share_of_its_oxygens_on_Hf": 0.09}, "Th": {"effective_coordination_number": 6.2, "oxygen_bond_angstrom": 2.378, "share_of_its_oxygens_on_Si": 0.62, "share_of_its_oxygens_on_Hf": 0.62}}, "Si_O_Si_bridges": 39, "oxygens_on_one_Si": 18, "O_O_bonds": 0}, "structure_from_the_learned_potentials": {"cell_angstrom": [10.5, 10.5, 28.0], "elements": "O O Si O O O O Si Si O O Si O O O Si O O Si Si Si O O Si O O O Si O O Si Si O O O O O Si Si O O O Si Si O O Si O O Si O O O O O O O O O Si O Si Si O O O O Si Si O O Si Hf O O O Hf Hf O O O Hf O Hf O Hf Hf O O Hf Hf O O O O Hf O O O O Hf Hf O Hf Hf O O O O O O O O O Hf Hf Hf Hf O O O O O Hf O O Hf O O O O Hf O O O Hf Hf O O O Hf O O O O Li Th Th Li O Li O O Li Li Li O O O", "tags": "100010111010110001101101111100110011101101010001000101011110010100001000112212121111212222222122211212122112112211121222122111111112122211221221111111111111111", "positions_angstrom": [[4.11, 3.841, 14.507], [0.514, 7.755, 7.986], [7.578, 5.099, 6.024], [5.448, 2.96, 7.378], [0.372, 8.884, 10.526], [6.96, 9.418, 5.807], [8.428, 6.924, 14.293], [8.0, 2.11, 11.508], [2.617, 0.58, 9.427], [1.35, 4.02, 5.44], [10.364, 8.458, 15.416], [0.034, 3.964, 6.424], [0.94, 3.384, 14.091], [5.152, 10.092, 12.4], [3.249, 5.728, 5.67], [6.077, 6.374, 8.278], [7.47, 6.648, 5.45], [9.655, 6.52, 9.6], [5.42, 3.76, 15.444], [3.808, 7.034, 6.434], [5.169, 3.436, 11.183], [7.709, 0.799, 10.559], [5.039, 7.69, 5.605], [9.533, 8.056, 10.304], [1.313, 1.403, 9.732], [8.419, 9.032, 9.501], [6.732, 3.118, 11.147], [6.19, 6.085, 11.455], [6.71, 7.757, 7.711], [0.316, 5.029, 7.616], [7.985, 0.077, 9.169], [3.928, 0.666, 12.159], [4.504, 6.445, 7.808], [2.979, 3.756, 7.511], [7.964, 1.522, 13.016], [2.955, 0.715, 13.43], [5.061, 4.957, 11.875], [4.164, 3.02, 8.335], [8.825, 6.468, 12.819], [8.973, 7.716, 11.813], [4.05, 3.232, 5.187], [1.779, 6.041, 9.611], [5.555, 2.891, 5.772], [8.812, 8.078, 15.386], [9.461, 0.794, 8.618], [3.743, 1.508, 8.744], [9.966, 0.881, 7.089], [3.216, 0.003, 10.842], [0.534, 10.145, 6.776], [2.902, 4.169, 5.92], [2.411, 9.718, 8.515], [6.303, 6.126, 9.846], [6.595, 4.036, 5.26], [5.802, 7.549, 11.933], [0.008, 2.388, 6.812], [9.259, 2.954, 11.024], [7.622, 5.599, 12.078], [1.245, 5.735, 15.191], [4.869, 3.166, 16.888], [0.559, 6.25, 8.627], [9.084, 4.483, 5.858], [4.88, 8.555, 12.825], [1.488, 8.949, 7.43], [4.504, 3.771, 9.734], [8.576, 0.774, 6.278], [6.12, 1.372, 5.597], [6.996, 5.216, 7.56], [7.029, 0.372, 6.533], [0.934, 4.951, 13.743], [2.605, 8.134, 6.544], [6.599, 0.377, 8.158], [6.583, 7.89, 6.087], [7.441, 0.784, 14.799], [3.306, 9.02, 19.04], [6.432, 5.58, 22.805], [1.513, 0.332, 20.999], [3.831, 3.713, 18.63], [2.624, 9.079, 21.28], [5.553, 0.317, 14.956], [9.29, 3.831, 20.8], [7.555, 3.991, 17.451], [1.496, 5.588, 17.247], [5.645, 0.12, 17.633], [9.153, 3.777, 18.698], [3.99, 2.082, 22.769], [1.307, 9.349, 16.539], [0.037, 0.329, 22.386], [4.043, 0.333, 20.805], [9.238, 2.082, 22.76], [2.627, 2.082, 21.289], [7.874, 5.58, 21.277], [9.237, 5.585, 22.756], [6.433, 9.075, 22.805], [2.708, 5.542, 19.137], [1.181, 2.08, 22.813], [5.288, 0.327, 22.39], [4.04, 3.829, 20.805], [0.828, 7.539, 17.745], [8.159, 0.949, 16.788], [6.759, 3.828, 20.998], [4.044, 7.134, 18.623], [5.287, 7.327, 22.383], [8.406, 7.288, 16.832], [5.288, 3.828, 22.39], [7.876, 2.079, 21.282], [8.023, 5.905, 19.103], [5.269, 5.439, 18.636], [1.51, 3.83, 20.999], [8.471, 9.092, 19.086], [5.519, 7.768, 17.331], [9.287, 7.329, 20.793], [6.76, 0.329, 20.995], [10.351, 5.317, 18.346], [5.238, 8.145, 14.374], [6.578, 2.071, 17.582], [0.035, 3.83, 22.388], [4.796, 9.42, 16.079], [2.624, 5.582, 21.283], [1.18, 5.583, 22.807], [9.292, 0.334, 20.798], [3.291, 6.449, 16.832], [4.038, 7.328, 20.799], [6.432, 2.076, 22.809], [3.986, 0.489, 18.73], [7.912, 2.039, 19.197], [10.272, 2.303, 18.203], [9.319, 0.513, 18.517], [2.739, 2.056, 19.18], [0.966, 0.465, 15.403], [7.919, 9.362, 15.037], [3.196, 0.182, 16.834], [0.035, 7.33, 22.38], [2.932, 8.59, 15.436], [1.507, 7.33, 20.988], [3.99, 9.078, 22.755], [7.874, 9.079, 21.275], [6.76, 5.963, 17.406], [6.647, 2.702, 15.298], [6.758, 7.329, 20.988], [1.182, 9.077, 22.805], [9.498, 7.392, 18.653], [9.239, 9.081, 22.75], [3.988, 5.583, 22.76], [5.23, 2.188, 19.077], [10.095, 5.47, 12.947], [0.344, 2.774, 10.237], [3.588, 6.37, 14.557], [2.324, 2.086, 15.266], [2.117, 8.319, 10.86], [0.462, 10.084, 18.162], [2.659, 5.449, 11.047], [3.326, 8.089, 12.666], [5.855, 5.332, 15.636], [0.08, 0.156, 10.169], [8.703, 4.705, 10.57], [2.234, 9.472, 13.76], [4.408, 2.202, 11.869], [2.338, 3.752, 17.115], [2.23, 5.438, 12.896]]}, "structure_after_r2SCAN": {"cell_angstrom": [10.5, 10.5, 28.0], "elements": "O O Si O O O O Si Si O O Si O O O Si O O Si Si Si O O Si O O O Si O O Si Si O O O O O Si Si O O O Si Si O O Si O O Si O O O O O O O O O Si O Si Si O O O O Si Si O O Si Hf O O O Hf Hf O O O Hf O Hf O Hf Hf O O Hf Hf O O O O Hf O O O O Hf Hf O Hf Hf O O O O O O O O O Hf Hf Hf Hf O O O O O Hf O O Hf O O O O Hf O O O Hf Hf O O O Hf O O O O Li Th Th Li O Li O O Li Li Li O O O", "tags": "100010111010110001101101111100110011101101010001000101011110010100001000112212121111212222222122211212122112112211121222122111111112122211221221111111111111111", "positions_angstrom": [[3.63, 4.065, 14.337], [0.514, 7.755, 7.986], [7.578, 5.099, 6.024], [5.448, 2.96, 7.378], [0.299, 8.936, 10.526], [6.96, 9.418, 5.807], [8.046, 7.138, 14.188], [7.934, 2.222, 11.433], [2.567, 0.613, 9.386], [1.35, 4.02, 5.44], [9.915, 8.674, 15.29], [0.034, 3.964, 6.424], [0.625, 3.59, 13.893], [5.019, 10.232, 12.394], [3.249, 5.728, 5.67], [6.077, 6.374, 8.278], [7.47, 6.648, 5.45], [9.651, 6.554, 9.604], [4.933, 4.02, 15.277], [3.808, 7.034, 6.434], [5.098, 3.51, 11.138], [7.717, 0.849, 10.548], [5.039, 7.69, 5.605], [9.468, 8.107, 10.26], [1.257, 1.45, 9.609], [8.381, 9.058, 9.419], [6.655, 3.2, 11.045], [5.992, 6.178, 11.441], [6.71, 7.757, 7.711], [0.316, 5.029, 7.616], [7.976, 0.111, 9.16], [3.783, 0.794, 12.14], [4.504, 6.445, 7.808], [2.979, 3.756, 7.511], [7.805, 1.748, 12.968], [2.738, 0.892, 13.346], [4.896, 5.016, 11.824], [4.164, 3.02, 8.335], [8.543, 6.658, 12.758], [8.75, 7.856, 11.715], [4.05, 3.232, 5.187], [1.784, 6.046, 9.592], [5.555, 2.891, 5.772], [8.356, 8.333, 15.253], [9.461, 0.794, 8.618], [3.743, 1.508, 8.744], [9.966, 0.881, 7.089], [3.095, 0.089, 10.837], [0.534, 10.145, 6.776], [2.902, 4.169, 5.92], [2.411, 9.718, 8.515], [6.212, 6.208, 9.852], [6.595, 4.036, 5.26], [5.573, 7.628, 11.952], [0.008, 2.388, 6.812], [9.21, 3.038, 10.939], [7.4, 5.702, 12.077], [0.786, 5.959, 15.064], [4.332, 3.432, 16.707], [0.559, 6.25, 8.627], [9.084, 4.483, 5.858], [4.678, 8.701, 12.796], [1.488, 8.949, 7.43], [4.454, 3.832, 9.688], [8.576, 0.774, 6.278], [6.12, 1.372, 5.597], [6.996, 5.216, 7.56], [7.029, 0.372, 6.533], [0.619, 5.162, 13.619], [2.605, 8.134, 6.544], [6.599, 0.377, 8.158], [6.583, 7.89, 6.087], [7.061, 1.064, 14.684], [2.698, 9.345, 18.876], [5.803, 5.913, 22.661], [0.884, 0.665, 20.855], [3.266, 4.031, 18.47], [1.995, 9.412, 21.136], [5.167, 0.61, 14.919], [8.661, 4.164, 20.656], [6.965, 4.292, 17.306], [0.922, 5.876, 17.119], [5.11, 0.392, 17.592], [8.544, 4.09, 18.567], [3.361, 2.415, 22.625], [0.818, 9.64, 16.365], [-0.592, 0.662, 22.242], [3.414, 0.666, 20.661], [8.609, 2.415, 22.616], [1.998, 2.415, 21.145], [7.245, 5.912, 21.133], [8.608, 5.918, 22.612], [5.804, 9.408, 22.661], [2.105, 5.855, 18.997], [0.552, 2.413, 22.669], [4.659, 0.66, 22.246], [3.411, 4.162, 20.661], [0.28, 7.842, 17.656], [7.643, 1.242, 16.665], [6.13, 4.161, 20.854], [3.454, 7.456, 18.491], [4.658, 7.66, 22.239], [7.862, 7.602, 16.693], [4.659, 4.161, 22.246], [7.247, 2.412, 21.138], [7.425, 6.226, 18.972], [4.675, 5.744, 18.484], [0.881, 4.163, 20.855], [7.905, 9.413, 18.944], [4.97, 8.069, 17.244], [8.658, 7.662, 20.65], [6.131, 0.662, 20.851], [9.726, 5.621, 18.131], [4.913, 8.371, 14.378], [6.008, 2.339, 17.433], [-0.594, 4.163, 22.244], [4.342, 9.729, 15.992], [1.995, 5.915, 21.139], [0.55, 5.916, 22.663], [8.662, 0.667, 20.654], [2.708, 6.783, 16.729], [3.409, 7.66, 20.655], [5.804, 2.409, 22.665], [3.402, 0.817, 18.6], [7.298, 2.347, 19.052], [9.693, 2.627, 18.158], [8.769, 0.827, 18.398], [2.156, 2.381, 19.039], [0.552, 0.68, 15.145], [7.513, 9.636, 14.861], [2.703, 0.52, 16.681], [-0.594, 7.662, 22.236], [2.503, 8.896, 15.292], [0.878, 7.663, 20.844], [3.361, 9.411, 22.611], [7.245, 9.412, 21.131], [6.196, 6.264, 17.292], [6.171, 2.991, 15.115], [6.129, 7.662, 20.844], [0.553, 9.41, 22.661], [8.936, 7.712, 18.508], [8.61, 9.414, 22.606], [3.359, 5.916, 22.616], [4.646, 2.519, 18.92], [9.792, 5.652, 12.822], [0.267, 2.854, 10.047], [3.167, 6.675, 14.514], [1.961, 2.315, 15.113], [2.043, 8.373, 10.845], [-0.12, 10.42, 17.916], [2.588, 5.488, 11.076], [3.12, 8.284, 12.571], [5.308, 5.609, 15.505], [0.027, 0.239, 10.233], [8.752, 4.852, 10.69], [1.896, 9.724, 13.602], [4.321, 2.299, 11.835], [1.817, 4.063, 16.963], [1.916, 5.724, 12.821]]}, "run_times": ["melt and quench of 2 cells with the learned potential PET-MAD, 64 runs (159 atoms): 2,558 to 6,768 s each on 4 vCPUs (AMD EPYC, Intel Xeon).", "r²SCAN relaxation, 128 runs (159 atoms): 116 to 1,027 s each on 16 vCPUs (AMD EPYC, Intel Xeon).", "HSE06 single point, 4 runs (159 atoms): 545 to 753 s each on 16 vCPUs (Intel Xeon)."]}